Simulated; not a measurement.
{"formula": "SrMnFeP2", "space_group": "I-4m2", "property": "plasma frequency and Fermi velocity", "method": {"name": "r²SCAN", "program": "The DFT code and BoltzTraP2 26.3.1", "known_error": "In our tests on 28 metals, its plasma frequencies missed the measured ones by 13% in the median and were mostly too high, most of all in the magnets Fe and FeSn, at 1.7 and 2.6 times the measured."}, "notes": ["BoltzTraP2 interpolated the bands from 210 irreducible k-points. The sums over the Fermi surface are at 300 K, without spin–orbit coupling. The plasma frequency is Drude's, unscreened. All electrons are taken to have one mean free path λ, which isn't calculated. Correlations that make electrons heavier are left out.", "These are the figures of the magnetic order that is given, and can change much with that order.", "The remaining notes are on the crystal's structure and ground state.", "r²SCAN puts the magnetic metals Cr, Fe and Co too low in energy beside many of their compounds, so one that has been made can seem unstable, most of all where that element is among its competing phases.", "r²SCAN can give a metal moments that are too large, or that the real one lacks, and can choose the wrong order."], "caution": "Some of these results are doubtful; see the notes after them.", "structure": {"cell": {"a": 3.915, "c": 12.118}, "sites": [["Sr", "2a", 0, 0, 0], ["Mn", "2c", 0, 0.5, 0.25], ["Fe", "2d", 0, 0.5, 0.75], ["P", "4e", 0, 0, 0.3562]], "relaxed_in": "r²SCAN", "starting_structure": "a calculated one from the Open Quantum Materials Database"}, "values": {"plasma_frequency_eV": 1.38, "rms_fermi_velocity_1e5_m_per_s": 2.21, "resistivity_times_mean_free_path_1e-16_ohm_m2": 59.3, "lowest_plasma_frequency_eV": 1.36, "highest_plasma_frequency_eV": 1.39, "resistivity_times_mean_free_path_along_best_axis_1e-16_ohm_m2": 55.8, "resistivity_times_mean_free_path_along_worst_axis_1e-16_ohm_m2": 61.3, "spin_polarisation_of_current_percent": 93}, "ground_state": {"method": "r²SCAN", "program": "dft", "energy_above_hull_meV_per_atom": 53, "magnetic_order": "ferrimagnetic"}, "notes_on_the_results": {"notes": ["The plasma frequency is 1.39 eV in the ab plane and 1.36 along c, with a root mean square of 1.38.", "The resistivity times λ is 61.3 × 10⁻¹⁶ Ω m² in the ab plane and 55.8 along c, with a harmonic mean of 59.3.", "The mean plasma frequency is 1.36 eV for the majority spin and 0.25 eV for the minority spin, which add in squares. In these sums the two spins have 0.26 and 0.02 states per eV and atom, with root-mean-square velocities of 2.26 and 1.47 × 10⁵ m/s. With one relaxation time, the current's spin polarisation is 93%, in favour of the majority spin.", "In this method it has few carriers, whose number rests on a slight overlap of the bands, so these figures are only rough."]}, "run_times": {"this_property": ["r²SCAN single point with band energies (5 atoms, 1,176 k-points, bands at 87 k-points, spin-polarised): 39 s on 4 vCPUs (AMD EPYC).", "r²SCAN single point with band energies, 2 runs (5 atoms, 1,176 k-points, spin-polarised): 12 s (bands at 320 k-points) and 19 s (bands at 210 k-points) on 16 vCPUs (AMD EPYC).", "BoltzTraP2, band interpolation and Boltzmann transport, 2 runs (5 atoms, 8 bands): 5 s (87 irreducible k-points) and 5 s (210 irreducible k-points) on 4 vCPUs (AMD EPYC).", "Together these used 12 vCPU-minutes."]}}